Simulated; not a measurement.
{"title": "On β-ZrF₄(100) with one added ZrF₄ unit, Si(CH₃)₄ hands one CH₃ to one Zr atom, and leaves with one of the surface's halogen atoms", "sort": "barrier of a ligand exchange", "process": "A model of a step in thermal atomic layer etching. Materials and reagents are varied systematically, so this pair needn't be a known or workable etch.", "equation": "F* + Si(CH₃)₄ → CH₃* + SiF(CH₃)₃", "notation": "A star marks what is bound to the surface. Each gas is the one written molecule, though some would condense or form dimers, as those of Al and Ga do strongly.", "surface": "β-ZrF₄(100) with one added ZrF₄ unit. The reacting atom is the added Zr. It starts with 6 F as neighbours, of which 2 F are terminal. Only paths that hand the ligand to that atom were searched. A deeper search found a form 0.06 eV lower in r²SCAN+rVV10, from which no path was sought.", "series": [{"series": "On fluorides and fluorinated surfaces, Si(CH₃)₄ hands one CH₃ to a metal atom, and leaves with one of the surface's halogen atoms", "what_changes": "the surface", "here": "β-ZrF₄(100) with one added ZrF₄ unit"}, {"series": "On surfaces of ZrF₄, Si(CH₃)₄ hands one CH₃ to a metal atom, and leaves with one of the surface's halogen atoms", "what_changes": "the face or the site", "here": "β-ZrF₄(100) with one added ZrF₄ unit"}, {"series": "On β-ZrF₄(100) with one added ZrF₄ unit, a reagent hands one CH₃ to one Zr atom, and leaves with one of the surface's halogen atoms", "what_changes": "the reagent", "here": "Si(CH₃)₄"}, {"series": "On β-ZrF₄(100) with one added ZrF₄ unit, Si(CH₃)₃L hands one L to one Zr atom, and leaves with one of the surface's halogen atoms", "what_changes": "the ligand L", "here": "CH₃"}, {"series": "On β-ZrF₄(100) with one added ZrF₄ unit, SiL₄ hands one L to one Zr atom, and leaves with one of the surface's halogen atoms", "what_changes": "the ligand L", "here": "CH₃"}], "method": {"slab": "The slab was cut from the crystal, at r²SCAN+rVV10's lattice, as a stoichiometric and nonpolar one whose ending the learned potential PET-MAD chose. Both its sides were relaxed in r²SCAN+rVV10 before its lowest atoms were held. One formula unit was then put on top, in the lowest place that the potential found, as a model of a rough surface. A search with that potential then led to a lower form of its top, which DFT confirmed and relaxed. For this record DFT relaxed all but the 54 held atoms of the slab's 165 (Zr₃₃F₁₃₂), in a periodic cell of 12.59 by 12.59 Å at 75° (1.54 nm²) that is 32.5 Å high.", "dft": "Plane-wave PAW DFT, with a cutoff of 570 eV (around which the plane waves fade out), the Γ point alone, Gaussian smearing of 0.02 eV and a dipole correction. Each gas is one molecule in a box, at the same cutoff. Structures were converged on r²SCAN+rVV10's own forces, to 0.03 eV/Å unless a doubt says otherwise, by our optimiser, in which a learned potential only chooses the next point. Each energy is then a single point with a search for lower electronic states, magnetic ones included. The values in HSE06-D3(BJ), rev-vdW-DF2, RPBE and ωB97M-V are such single points on r²SCAN+rVV10's structures, and not those methods' own minima or saddles. RPBE has no dispersion term, so can put a state that dispersion binds, as it does a large adsorbed molecule, far too high.", "search": "Paths were searched with the potential PET-MAD (PET-MAD-S 1.6, learned from r²SCAN without spin), with D3(BJ) added. From 56 choices of reacting atoms it relaxed 277 poses with the bonds half made, tried to climb from 42 of them to saddles, and drove the bonds from 20 other starts, and found 53 paths, repeats included. The choices were of these sorts: Si goes to a terminal F of the same Zr atom; Si goes to a terminal F that isn't bonded to that Zr atom; Si goes to a bridging F of the same Zr atom; Si goes to a bridging F that isn't bonded to that Zr atom. 7 of the lowest paths were then tried in DFT. The record gives one that runs downhill from the gas if there is one, and otherwise the lowest, preferring those without side reactions. Each saddle has a negative curvature in DFT, and was followed down on both sides. A lower path, or another reaction altogether, may exist. Any barrier between the gas and the path's start wasn't searched for in DFT. Where a path's products lie above its saddle, it was ranked mostly by their energy in the potential. The potential also searched for deeper bound states, from about 30 starts in which the ligand had already passed. By the potential, none was deep enough for its rise to the products to exceed the path's largest. DFT relaxed the adsorbed complex from a given start, which came from the matching slab of Hf.", "zero_point_terms": "They are harmonic, from the vibrations of 15 atoms at and around the reacting bonds, with all the others held. None is given for a value whose free molecule isn't wholly among those atoms.", "warnings": "The optimiser's points go through the program's interface for dynamics, which can warn of a trajectory's energy whenever the search jumps to an unrelated structure. A real change of electronic state at a given structure shows against its single point, and is then listed as a doubt."}, "known_errors": ["This sort missed our check against the temperatures at which chlorosilanes begin to exchange Cl for F on fluoride powders, which tests only an order. Over 14 cases, the path's highest point over the free reagent in r²SCAN+rVV10 put 16 of 22 like pairs (73%) in the measured order, where the mark was 75% and chance gives 50%. No other reagent or sort of surface was tested. Si(CH₃)₄, which doesn't react, lay above SiCl₄ on 5 of the 5 fluorides that have both values, where the mark was 5 of 6. No single step's measured barrier was found.", "A search with twice the effort and another seed led DFT to a highest saddle or a product over 0.1 eV lower in 8 of 28 repeated cases (by up to 1.19 eV), and to another sort of outcome in 3. On bare oxides alone, it found a lower one in 4 of 7. A finer k-mesh changed 14 cases' energies by 0.003 eV on average (0.4% of their mean size), and by at most 0.01.", "Molecules and crystals passed our check of the changes between like cases, against measured or tabulated enthalpies, which include the vibrations that these energies lack. r²SCAN+rVV10's mean errors, with their shares of the enthalpies' mean size, were 0.17 eV (5%) for 19 sublimations of halides, 0.10 eV (9%) for 13 gaseous dimers and adducts, 0.31 eV (33%) for 9 gas reactions that each exchange two to four F for Cl (half of it from InF₃ alone) and 0.33 eV (35%) for 4 reactions that form gaseous acetylacetonates. In the first two groups its values mostly lie above the enthalpies. On r²SCAN+rVV10's structures the four shares were 4, 8, 50 and 52% in HSE06-D3(BJ); 11, 10, 39 and 46% in rev-vdW-DF2; 43, 42, 41 and 53% in RPBE; 4, 5, 35 and 24% in ωB97M-V.", "Energies are electronic ones, extrapolated to no smearing, with no zero-point, thermal or entropy terms and no spin–orbit coupling. They hold for this slab and coverage, and the slab's size wasn't varied for this case."], "doubts": ["Some of these results are doubtful; see the notes after them."], "reacting_bonds": {"site_and_mechanism": "Si goes to a terminal F of the same Zr atom", "bonds_to_form": ["C167–Zr161", "Si166–F162"], "bonds_to_break": ["Si166–C167"], "bonds_free_to_break_or_stay": ["F162–Zr161"]}, "outcome": "One saddle was found on the path.", "values": [{"quantity": "barrier", "definition": "The energy of the saddle less that of the adsorbed complex. The path itself starts 0.26 eV above the latter, and no barrier between those two was calculated.", "eV": {"r²SCAN+rVV10": 1.63, "HSE06-D3(BJ)": 1.64, "rev-vdW-DF2": 1.54, "RPBE": 1.53, "ωB97M-V": 1.62}, "agreement": "The slab's 4 methods with dispersion span 0.10 eV, or 6% of r²SCAN+rVV10's value.", "zero_point_term_to_add_eV": {"r²SCAN+rVV10": -0.03}}, {"quantity": "saddle's energy from the gas", "definition": "The energy of the saddle less that of the reactants apart. It's negative where the saddle lies below the gas's level.", "eV": {"r²SCAN+rVV10": 1.07, "HSE06-D3(BJ)": 1.08, "rev-vdW-DF2": 1.19, "RPBE": 2.1, "ωB97M-V": 1.09}, "agreement": "The slab's 4 methods with dispersion agree on the sign, and span 0.12 eV, or 11% of r²SCAN+rVV10's value. RPBE, without dispersion, has the same sign as r²SCAN+rVV10."}, {"quantity": "reverse barrier", "definition": "The energy of the saddle less that of the path's end.", "eV": {"r²SCAN+rVV10": 1.2, "HSE06-D3(BJ)": 1.24, "rev-vdW-DF2": 1.13, "RPBE": 1.28, "ωB97M-V": 1.23}, "agreement": "The slab's 4 methods with dispersion span 0.11 eV, or 9% of r²SCAN+rVV10's value.", "zero_point_term_to_add_eV": {"r²SCAN+rVV10": 0.02}}, {"quantity": "largest rise", "definition": "Each method's own largest rise from one state to a later one, between the reactants and the products, among the states that it calculated. In r²SCAN+rVV10 it's from the adsorbed complex to the saddle.", "eV": {"r²SCAN+rVV10": 1.63, "HSE06-D3(BJ)": 1.64, "rev-vdW-DF2": 1.54, "RPBE": 2.1, "ωB97M-V": 1.62}, "agreement": "The slab's 4 methods with dispersion span 0.10 eV, or 6% of r²SCAN+rVV10's value.", "zero_point_term_to_add_eV": {"r²SCAN+rVV10": -0.03}}, {"quantity": "adsorption energy", "definition": "The energy of the adsorbed complex less that of the reactants apart. It's negative where the gas binds, before it reacts. The whole face wasn't searched.", "eV": {"r²SCAN+rVV10": -0.56, "HSE06-D3(BJ)": -0.55, "rev-vdW-DF2": -0.35, "RPBE": 0.58, "ωB97M-V": -0.54}, "agreement": "The slab's 4 methods with dispersion agree on the sign, and span 0.21 eV, or 38% of r²SCAN+rVV10's value. RPBE, without dispersion, has the opposite sign to r²SCAN+rVV10."}, {"quantity": "reaction energy", "definition": "The energy of the products apart less that of the reactants apart. It's negative where the step releases energy. The surface after was relaxed from this path's end, and may not be in its lowest form.", "eV": {"r²SCAN+rVV10": 0.75, "HSE06-D3(BJ)": 0.74, "rev-vdW-DF2": 0.83, "RPBE": 0.89, "ωB97M-V": 0.78}, "agreement": "The slab's 4 methods with dispersion agree on the sign, and span 0.09 eV, or 12% of r²SCAN+rVV10's value. RPBE, without dispersion, has the same sign as r²SCAN+rVV10."}, {"quantity": "reaction energy before anything leaves", "definition": "The energy of the path's end less that of the reactants apart.", "eV": {"r²SCAN+rVV10": -0.14, "HSE06-D3(BJ)": -0.15, "rev-vdW-DF2": 0.06, "RPBE": 0.82, "ωB97M-V": -0.14}, "agreement": "The slab's 4 methods with dispersion disagree on the sign, and span 0.21 eV, or 150% of r²SCAN+rVV10's value. RPBE, without dispersion, has the opposite sign to r²SCAN+rVV10."}, {"quantity": "desorption energy of what leaves", "definition": "The energy of the products apart less that of the path's end. It includes the surface's relaxation afterwards, and no barrier to it was searched for.", "eV": {"r²SCAN+rVV10": 0.89, "HSE06-D3(BJ)": 0.89, "rev-vdW-DF2": 0.77, "RPBE": 0.06, "ωB97M-V": 0.92}, "agreement": "The slab's 4 methods with dispersion agree on the sign, and span 0.15 eV, or 17% of r²SCAN+rVV10's value. RPBE, without dispersion, has the same sign as r²SCAN+rVV10."}, {"quantity": "reaction energy once the surface has settled", "definition": "The same equation's energy, with the surface after in the lowest form that a separate search found for the ligand on that atom. It was relaxed by DFT, at a cutoff of 570 eV throughout, and no path to it was calculated. This record's doubts don't cover that form. It counts from the lower form of the starting surface, and not from the path's own. Any moves count from a rebuilt surface, 0.06 eV below the prepared one in r²SCAN+rVV10, in which the Zr atom has 6 F as neighbours. r²SCAN+rVV10 chose those forms, and in rev-vdW-DF2, RPBE and HSE06-D3(BJ) the path's own starting surface is lower.", "eV": {"r²SCAN+rVV10": 0.77, "rev-vdW-DF2": 0.65, "RPBE": 0.15, "HSE06-D3(BJ)": 0.59, "ωB97M-V": 0.81}, "agreement": "The slab's 4 methods with dispersion agree on the sign, and span 0.22 eV, or 29% of r²SCAN+rVV10's value. RPBE, without dispersion, has the same sign as r²SCAN+rVV10."}], "rate_constants": {"about": "log₁₀ of rates in s⁻¹ over one saddle at one site, by harmonic transition-state theory. Each takes its method's energies, and r²SCAN+rVV10's quantum vibrations of the atoms that the zero-point terms cover, with those under 50 cm⁻¹ raised to that. The spread is that of the methods with dispersion. It isn't the whole error, since tunnelling, other paths, anharmonic motion and the other atoms' entropy are left out. None is given where a barrier is too low for the theory, or from a molecule that the method binds by under 3kT. They haven't been checked against measurements, and aren't rates of growth or etching.", "tables": [{"of": "From the adsorbed complex over the saddle. The molecule can desorb instead, so this doesn't rank gases by how readily they react.", "rates": [{"celsius": 150, "log10_per_second": {"r²SCAN+rVV10": -7.4, "HSE06-D3(BJ)": -7.5, "rev-vdW-DF2": -6.3, "RPBE": null, "ωB97M-V": -7.3}, "spread_in_decades": 1.2}, {"celsius": 250, "log10_per_second": {"r²SCAN+rVV10": -3.7, "HSE06-D3(BJ)": -3.8, "rev-vdW-DF2": -2.9, "RPBE": null, "ωB97M-V": -3.7}, "spread_in_decades": 0.9}, {"celsius": 350, "log10_per_second": {"r²SCAN+rVV10": -1.3, "HSE06-D3(BJ)": -1.3, "rev-vdW-DF2": -0.6, "RPBE": null, "ωB97M-V": -1.2}, "spread_in_decades": 0.7}]}, {"of": "Backwards from the path's end over the saddle. The molecule can desorb instead, so this doesn't rank gases by how readily they react.", "rates": [{"celsius": 150, "log10_per_second": {"r²SCAN+rVV10": -2.4, "HSE06-D3(BJ)": -2.8, "rev-vdW-DF2": -1.5, "RPBE": null, "ωB97M-V": -2.7}, "spread_in_decades": 1.3}, {"celsius": 250, "log10_per_second": {"r²SCAN+rVV10": 0.3, "HSE06-D3(BJ)": 0.0, "rev-vdW-DF2": 1.1, "RPBE": null, "ωB97M-V": 0.1}, "spread_in_decades": 1.1}, {"celsius": 350, "log10_per_second": {"r²SCAN+rVV10": 2.2, "HSE06-D3(BJ)": 1.9, "rev-vdW-DF2": 2.8, "RPBE": null, "ωB97M-V": 2.0}, "spread_in_decades": 0.9}]}]}, "states": {"about": "All of these are r²SCAN+rVV10's, unless a key names another method. An atom's number is its place in the cell, and a bonded neighbour is any atom within about 1.3 times the sum of the covalent radii, which at a saddle can be a mere contact. Energies count from the surface before the step, with any arriving gas far away. An imaginary wavenumber is from DFT's curvature along a direction that the optimiser's model gave, so its size is a lower limit. Stiff vibrations are the harmonic ones above 1300 cm⁻¹, of the atoms around the reacting bonds alone. A slab's gap and edges are those of the whole thin slab at its k-points, surface states and underside included, so they aren't the material's own. Where a molecule has no bound empty level, its LUMO is a state of its box. The dipole is the whole cell's, and is positive where its positive end is on top.", "in_order": [{"state": "the surface before the step", "is": "a minimum", "lengths_Å": {"F162–Zr161": 1.89}, "bonded_neighbours_Å": {"Zr161": "F164 1.88, F162 1.89, F165 2.09, F146 2.10, F163 2.16, F141 2.16", "F162": "Zr161 1.89"}, "bader_charges_e": {"Zr161": 2.86, "F162": -0.67}, "gap_eV": {"r²SCAN+rVV10": 5.22, "HSE06-D3(BJ)": 6.74}, "band_edges_from_the_vacuum_eV": {"r²SCAN+rVV10": {"highest_filled": -10.55, "lowest_empty": -5.33}, "HSE06-D3(BJ)": {"highest_filled": -11.74, "lowest_empty": -4.99}}, "dipole_e_Å": -0.05}, {"state": "the arriving gas", "is": "a molecule of SiC₄H₁₂", "lengths_Å": {"Si166–C167": 1.87}, "stiff_vibrations_per_cm": [1454, 1456, 3019, 3096, 3097], "bonded_neighbours_Å": {"Si166": "C175 1.87, C179 1.87, C167 1.87, C171 1.87", "C167": "H168 1.09, H170 1.09, H169 1.09, Si166 1.87"}, "bader_charges_e": {"Si166": 2.94, "C167": -0.72}, "homo_lumo_gap_eV": {"r²SCAN+rVV10": 7.08, "HSE06-D3(BJ)": 7.36}}, {"state": "the adsorbed complex", "is": "a minimum off the path, the lowest that was found with the gas whole, which may lie at another site", "energy_eV": -0.56, "lengths_Å": {"Si166–C167": 1.92, "C167–Zr25": 2.87, "H170–Zr25": 2.47}, "stiff_vibrations_per_cm": [1435, 1461, 2999, 3128, 3177], "bonded_neighbours_Å": {"Zr25": "F143 1.89, F133 2.01, F124 2.04, F110 2.05, F116 2.13, F119 2.15, C167 2.87", "Si166": "C175 1.86, C179 1.86, C171 1.87, C167 1.92", "C167": "H168 1.09, H169 1.09, H170 1.10, Si166 1.92, Zr25 2.87", "H170": "C167 1.10"}, "bader_charges_e": {"Zr25": 2.86, "Si166": 2.93, "C167": -0.74, "H170": -0.01, "sum over the atoms from the gas": 0.11}, "gap_eV": {"r²SCAN+rVV10": 2.91, "HSE06-D3(BJ)": 3.89}, "dipole_e_Å": 0.37, "other_bonds_since_the_reactants": "Zr25–C167 formed"}, {"state": "the path's start", "is": "a minimum", "energy_eV": -0.3, "lengths_Å": {"C167–Zr161": 3.47, "Si166–F162": 3.65, "Si166–C167": 1.89, "F162–Zr161": 1.89}}, {"state": "the saddle", "is": "a saddle", "energy_eV": 1.07, "lengths_Å": {"C167–Zr161": 2.32, "Si166–F162": 1.95, "Si166–C167": 2.46, "F162–Zr161": 2.03}, "angles_deg": {"Si166–C167–Zr161": 87, "F162–Zr161–C167": 81, "C167–Si166–F162": 79, "Zr161–F162–Si166": 111}, "imaginary_wavenumber_per_cm": 208, "stiff_vibrations_per_cm": [1415, 1456, 2863, 3082, 3160], "bonded_neighbours_Å": {"Zr161": "F164 1.89, F162 2.03, F146 2.08, F141 2.14, F165 2.20, F163 2.33, H169 2.28, C167 2.32", "F162": "Si166 1.95, Zr161 2.03", "Si166": "C171 1.86, C175 1.87, C179 1.88, F162 1.95", "C167": "H170 1.09, H168 1.09, H169 1.11, Zr161 2.32"}, "bader_charges_e": {"Zr161": 2.77, "F162": -0.8, "Si166": 2.88, "C167": -0.57}, "gap_eV": {"r²SCAN+rVV10": 2.51, "HSE06-D3(BJ)": 3.45}, "dipole_e_Å": 0.59, "other_bonds_since_the_reactants": "Zr161–H169 formed"}, {"state": "the path's end", "is": "a minimum", "energy_eV": -0.14, "lengths_Å": {"C167–Zr161": 2.2, "Si166–F162": 1.68, "Si166–C167": 3.79, "F162–Zr161": 2.26}, "stiff_vibrations_per_cm": [1407, 1419, 2957, 3073, 3126], "bonded_neighbours_Å": {"Zr161": "F164 1.89, F146 2.09, F165 2.18, F141 2.24, F162 2.26, F163 2.28, C167 2.20", "F162": "Si166 1.68, Zr161 2.26", "Si166": "F162 1.68, C175 1.84, C171 1.85, C179 1.85", "C167": "H168 1.09, H170 1.09, H169 1.10, Zr161 2.20"}, "bader_charges_e": {"Zr161": 2.71, "F162": -0.87, "Si166": 3.04, "C167": -0.48}, "gap_eV": {"r²SCAN+rVV10": 2.24, "HSE06-D3(BJ)": 3.24}, "dipole_e_Å": 0.72}, {"state": "the surface after the step", "is": "a minimum", "lengths_Å": {"C167–Zr161": 2.18}, "stiff_vibrations_per_cm": [1397, 1412, 2965, 3076, 3127], "bonded_neighbours_Å": {"Zr161": "F164 1.89, F146 2.08, F165 2.13, F141 2.17, F163 2.19, C167 2.18", "C167": "H170 1.09, H168 1.09, H169 1.10, Zr161 2.18"}, "bader_charges_e": {"Zr161": 2.68, "C167": -0.5}, "gap_eV": {"r²SCAN+rVV10": 2.18, "HSE06-D3(BJ)": 3.2}, "band_edges_from_the_vacuum_eV": {"r²SCAN+rVV10": {"highest_filled": -7.29, "lowest_empty": -5.11}, "HSE06-D3(BJ)": {"highest_filled": -7.98, "lowest_empty": -4.78}}, "dipole_e_Å": 0.14}, {"state": "the leaving gas", "is": "a molecule of SiC₃H₉F", "lengths_Å": {"Si166–F162": 1.61}, "bonded_neighbours_Å": {"F162": "Si166 1.61", "Si166": "F162 1.61, C175 1.86, C171 1.86, C179 1.86"}, "bader_charges_e": {"F162": -0.88, "Si166": 3.06}, "homo_lumo_gap_eV": {"r²SCAN+rVV10": 7.31, "HSE06-D3(BJ)": 7.62}}]}, "structures": {"about": "Positions in Å of the reacting groups and the atoms that hold them, with the vacuum along +z. The minima and saddles are r²SCAN+rVV10's. The slab is periodic in its plane, so two bonded atoms may be printed a cell apart.", "the path's start": "F141 8.03 9.54 18.60; F146 10.69 7.71 18.38; Zr161 9.57 8.69 19.82; F162 9.09 10.04 21.05; F163 10.63 10.36 18.80; F164 10.10 7.49 21.16; F165 8.24 7.12 19.32; Si166 12.31 11.21 22.32; C167 12.51 9.55 21.45; H168 12.21 8.70 22.08; H169 11.92 9.51 20.52; H170 13.53 9.38 21.13; C171 11.01 11.10 23.66; H172 10.04 10.81 23.25; H173 11.29 10.36 24.42; H174 10.89 12.06 24.17; C175 11.81 12.50 21.06; H176 12.52 12.53 20.23; H177 10.81 12.29 20.66; H178 11.78 13.50 21.49; C179 13.96 11.68 23.07; H180 14.31 10.91 23.77; H181 14.72 11.79 22.30; H182 13.89 12.62 23.62", "the saddle": "F141 8.06 9.64 18.67; F146 10.78 7.77 18.56; Zr161 9.58 8.79 19.92; F162 9.17 10.53 20.86; F163 10.73 10.46 18.76; F164 8.91 7.93 21.46; F165 8.39 7.12 19.10; Si166 10.74 11.21 21.81; C167 11.51 8.96 21.19; H168 11.60 8.89 22.27; H169 11.42 7.88 20.92; H170 12.47 9.25 20.76; C171 9.80 10.99 23.40; H172 8.82 11.45 23.33; H173 9.64 9.93 23.62; H174 10.35 11.43 24.23; C175 10.49 12.79 20.85; H176 11.19 12.86 20.01; H177 9.48 12.95 20.49; H178 10.76 13.62 21.52; C179 12.57 11.35 22.25; H180 12.95 10.58 22.92; H181 13.22 11.40 21.37; H182 12.65 12.32 22.76", "the path's end": "F141 7.97 9.84 18.78; F146 10.80 7.74 18.53; Zr161 9.62 8.80 19.89; F162 9.49 10.80 20.92; F163 10.74 10.44 18.78; F164 8.45 8.37 21.31; F165 8.45 7.16 19.05; Si166 10.26 12.06 21.72; C167 11.31 8.45 21.25; H168 11.17 8.81 22.27; H169 11.32 7.35 21.28; H170 12.29 8.76 20.87; C171 9.59 11.92 23.44; H172 8.51 12.03 23.45; H173 9.84 10.96 23.88; H174 10.01 12.70 24.08; C175 9.77 13.61 20.85; H176 10.17 13.64 19.83; H177 8.69 13.73 20.80; H178 10.18 14.47 21.37; C179 12.08 11.77 21.60; H180 12.42 10.90 22.17; H181 12.40 11.64 20.57; H182 12.60 12.65 21.99"}, "notes_on_the_results": {"doubts": ["The highest saddle lies 1.0 eV above the top of the potential's best path. Either the potential is that far off here, or DFT has lost a lower route.", "In the adsorbed complex, from which the barrier counts, the gas lies 5 Å from the reacting atom. In r²SCAN+rVV10 0.26 eV of that value is its move from there to the path's start."]}, "run_times": ["search for a molecule's low forms with the learned potential OrbMol-v2, 2 runs (14 to 17 atoms): 22 to 34 s each on 8 vCPUs (AMD EPYC).", "search for the step's paths with the learned potential PET-MAD and D3(BJ) (182 atoms): 8,195 s on 16 vCPUs (AMD EPYC).", "r²SCAN+rVV10 relaxation, with the learned potential PET-MAD choosing the steps, 14 runs (165 to 182 atoms): 107 to 581 s each on 16 vCPUs (AMD EPYC, AMD EPYC 9755, Intel Xeon, Intel Xeon Platinum 8488C).", "r²SCAN+rVV10 single point, with a search for lower electronic states, 17 runs (165 to 182 atoms): 168 to 511 s each on 16 vCPUs (AMD EPYC, AMD EPYC 9755, Intel Xeon, Intel Xeon 6975P-C, Intel Xeon Platinum 8488C).", "r²SCAN+rVV10 relaxation of a molecule in the DFT code, with the learned potential PET-MAD choosing the steps, 3 runs (14 to 17 atoms): 24 to 47 s each on 8 vCPUs (AMD EPYC).", "r²SCAN+rVV10 single point of a molecule in the DFT code, with a search for lower electronic states, 5 runs (14 to 17 atoms): 28 to 65 s each on 8 vCPUs (AMD EPYC).", "r²SCAN+rVV10 search for saddles and their ends in the DFT code, with the learned potential PET-MAD choosing the steps (182 atoms): 6,123 s on 16 vCPUs (Intel Xeon).", "rev-vdW-DF2 single point of a molecule in the DFT code, with a search for lower electronic states, 4 runs (14 to 17 atoms): 20 to 41 s each on 8 vCPUs (AMD EPYC).", "RPBE single point of a molecule in the DFT code, with a search for lower electronic states, 4 runs (14 to 17 atoms): 11 to 24 s each on 8 vCPUs (AMD EPYC).", "HSE06-D3(BJ) single point of a molecule in the DFT code, with a search for lower electronic states, 3 runs (14 to 17 atoms): 30 to 38 s each on 8 vCPUs (AMD EPYC).", "ωB97M-V single point of a molecule in the DFT code, with a search for lower electronic states, 2 runs (14 to 17 atoms): 81 to 91 s each on 8 vCPUs (AMD EPYC).", "rev-vdW-DF2 single point, with a search for lower electronic states, 4 runs (165 to 182 atoms): 91 to 187 s each on 16 vCPUs (AMD EPYC, AMD EPYC 9755, Intel Xeon 6975P-C).", "RPBE single point, with a search for lower electronic states, 4 runs (165 to 182 atoms): 73 to 188 s each on 16 vCPUs (AMD EPYC 9755, Intel Xeon).", "HSE06-D3(BJ) single point, with a search for lower electronic states, 2 runs (165 to 168 atoms): 20 to 30 s each on one H200.", "ωB97M-V single point, with a search for lower electronic states, 2 runs (165 to 168 atoms): 54 to 82 s each on one H200.", "rev-vdW-DF2 single points on 4 structures in the DFT code, with a search for lower electronic states (182 atoms): 462 s on 16 vCPUs (AMD EPYC).", "RPBE single points on 4 structures in the DFT code, with a search for lower electronic states (182 atoms): 320 s on 16 vCPUs (AMD EPYC).", "HSE06-D3(BJ) single points on 4 structures in the DFT code, with a search for lower electronic states (182 atoms): 2,571 s on 16 vCPUs (AMD EPYC).", "a run of the DFT code that needed more memory (168 atoms): 932 s on 16 vCPUs (AMD EPYC).", "ωB97M-V single points on 4 structures in the DFT code, with a search for lower electronic states (182 atoms): 285 s on one H100.", "r²SCAN+rVV10 force constants by finite differences in the DFT code, 6 runs (165 to 182 atoms): 615 to 3,322 s each on 16 vCPUs (AMD EPYC, AMD EPYC 9755, Intel Xeon, Intel Xeon 6975P-C).", "r²SCAN+rVV10 force constants by finite differences in the DFT code, 2 runs (14 to 17 atoms): 157 to 214 s each on 8 vCPUs (AMD EPYC).", "search for bound states with the learned potential PET-MAD and D3(BJ), 2 runs (182 atoms): 555 to 1,007 s each on 16 vCPUs (AMD EPYC 9755, Intel Xeon).", "HSE06-D3(BJ) single point, with a search for lower electronic states, 2 runs (165 to 182 atoms): 23 to 25 s each on one H100.", "ωB97M-V single point, with a search for lower electronic states, 2 runs (165 to 182 atoms): 78 to 79 s each on one H100.", "search for low forms with the learned potential PET-MAD and D3(BJ), 3 runs (160 to 168 atoms): 2,609 to 4,687 s each on 16 vCPUs (AMD EPYC, Intel Xeon).", "search for low forms with the learned potential PET-MAD and D3(BJ) (165 atoms): 3,458 s on 32 vCPUs (AMD EPYC).", "r²SCAN+rVV10 relaxation of a molecule in the DFT code, with the learned potential OrbMol-v2 choosing the steps, 2 runs (14 to 17 atoms): 19 to 21 s each on 16 vCPUs (AMD EPYC).", "HSE06-D3(BJ) single point of a molecule in the DFT code, with a search for lower electronic states (17 atoms): 10 s on one H200.", "ωB97M-V single point of a molecule in the DFT code, with a search for lower electronic states, 2 runs (14 to 17 atoms): 18 s each on one H200.", "a run of the DFT code that needed more memory (14 atoms): 55 s on 8 vCPUs (AMD EPYC)."]}